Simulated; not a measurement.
{"series": "Responses to fields and strains: ZrO2 with 1 X on cation sites and 1 anion vacancy, in a cell of 32 formula units, as a (001) film at +1% strain", "what_changes": "the element X", "about": "These values are gathered from the members' own records, and the series may have further members that aren't given here. A pair of members is compared in the methods that have both. The methods disagree on it if two put it in opposite orders, each by more than any stated margin, and it's otherwise too close to tell if one is within that margin. Signs are counted likewise. A percentage is null where the mean size is within the margin. Agreement between methods doesn't show that they're right.", "quantities": [{"quantity": "the polar phase's static permittivity normal to the film", "methods_and_checks": ["DFT, for one domain at 0 K, from structures that the learned potential PET-MAD proposed. Each functional has its own relaxations. Against measurements, the static permittivity of stress-free cells in r²SCAN+rVV10 had errors of −31 to +145% (8 values) in HfO2 and its alloys and −11 to +27% (6 values) in ZrO2 and its alloys."], "members": [{"member": "Sr", "r²SCAN+rVV10": 28.5, "r²SCAN": 29.6, "PBEsol": 29.4, "LDA": 27.3}, {"member": "Mg", "r²SCAN+rVV10": 28.1, "r²SCAN": 29.1, "PBEsol": 28.9, "LDA": 26.9}, {"member": "Ca", "r²SCAN+rVV10": 28.4, "r²SCAN": 29.4, "PBEsol": 29.2, "LDA": 27.1}, {"member": "Ba", "r²SCAN+rVV10": 28.6, "r²SCAN": 29.8, "PBEsol": 29.5, "LDA": 27.4}], "agreement": {"margin": 0.3, "all methods": {"on_each_member's_sign": {"agree": 4, "disagree": 0}, "on_each_pair's_order": {"agree": 2, "disagree": 0, "too_close_to_tell": 4}}, "r²SCAN against r²SCAN+rVV10": {"on_each_member's_sign": {"agree": 4, "disagree": 0}, "on_each_pair's_order": {"agree": 2, "disagree": 0, "too_close_to_tell": 4}, "mean_difference": 1.08, "mean_absolute_difference_as_percent_of_the_mean_size": 3.8, "mean_absolute_difference_in_changes_between_members_as_percent_of_their_mean_size": null}, "PBEsol against r²SCAN+rVV10": {"on_each_member's_sign": {"agree": 4, "disagree": 0}, "on_each_pair's_order": {"agree": 2, "disagree": 0, "too_close_to_tell": 4}, "mean_difference": 0.85, "mean_absolute_difference_as_percent_of_the_mean_size": 3.0, "mean_absolute_difference_in_changes_between_members_as_percent_of_their_mean_size": null}, "LDA against r²SCAN+rVV10": {"on_each_member's_sign": {"agree": 4, "disagree": 0}, "on_each_pair's_order": {"agree": 2, "disagree": 0, "too_close_to_tell": 4}, "mean_difference": -1.23, "mean_absolute_difference_as_percent_of_the_mean_size": 4.3, "mean_absolute_difference_in_changes_between_members_as_percent_of_their_mean_size": null}}}, {"quantity": "the polar phase's e33, in C/m²", "methods_and_checks": ["DFT, for one domain at 0 K, from structures that the learned potential PET-MAD proposed. Each functional has its own relaxations. Signs are for an axis along the polarisation, as counted from the fluorite structure. This quantity wasn't checked against measurements in HfO2 or ZrO2."], "members": [{"member": "Sr", "r²SCAN+rVV10": -1.88, "r²SCAN": -1.72, "PBEsol": -1.77, "LDA": -1.98}, {"member": "Mg", "r²SCAN+rVV10": -1.8, "r²SCAN": -1.65, "PBEsol": -1.71, "LDA": -1.9}, {"member": "Ca", "r²SCAN+rVV10": -1.79, "r²SCAN": -1.62, "PBEsol": -1.68, "LDA": -1.87}, {"member": "Ba", "r²SCAN+rVV10": -1.89, "r²SCAN": -1.75, "PBEsol": -1.8, "LDA": -2.03}], "agreement": {"margin": 0.015, "all methods": {"on_each_member's_sign": {"agree": 4, "disagree": 0}, "on_each_pair's_order": {"agree": 4, "disagree": 0, "too_close_to_tell": 2}}, "r²SCAN against r²SCAN+rVV10": {"on_each_member's_sign": {"agree": 4, "disagree": 0}, "on_each_pair's_order": {"agree": 4, "disagree": 0, "too_close_to_tell": 2}, "mean_difference": 0.155, "mean_absolute_difference_as_percent_of_the_mean_size": 8.4, "mean_absolute_difference_in_changes_between_members_as_percent_of_their_mean_size": 26.3}, "PBEsol against r²SCAN+rVV10": {"on_each_member's_sign": {"agree": 4, "disagree": 0}, "on_each_pair's_order": {"agree": 4, "disagree": 0, "too_close_to_tell": 2}, "mean_difference": 0.1, "mean_absolute_difference_as_percent_of_the_mean_size": 5.4, "mean_absolute_difference_in_changes_between_members_as_percent_of_their_mean_size": 21.1}, "LDA against r²SCAN+rVV10": {"on_each_member's_sign": {"agree": 4, "disagree": 0}, "on_each_pair's_order": {"agree": 4, "disagree": 0, "too_close_to_tell": 2}, "mean_difference": -0.105, "mean_absolute_difference_as_percent_of_the_mean_size": 5.7, "mean_absolute_difference_in_changes_between_members_as_percent_of_their_mean_size": 47.4}}}, {"quantity": "the polar phase's d33 with its plane clamped, in pm/V", "methods_and_checks": ["DFT, for one domain at 0 K, from structures that the learned potential PET-MAD proposed. Each functional has its own relaxations. Signs are for an axis along the polarisation, as counted from the fluorite structure. This quantity wasn't checked against measurements in HfO2 or ZrO2."], "members": [{"member": "Sr", "r²SCAN+rVV10": -5.47, "r²SCAN": -4.95, "PBEsol": -5.31, "LDA": -5.79}, {"member": "Mg", "r²SCAN+rVV10": -5.05, "r²SCAN": -4.61, "PBEsol": -4.97, "LDA": -5.36}, {"member": "Ca", "r²SCAN+rVV10": -5.04, "r²SCAN": -4.53, "PBEsol": -4.9, "LDA": -5.31}, {"member": "Ba", "r²SCAN+rVV10": -5.6, "r²SCAN": -5.12, "PBEsol": -5.51, "LDA": -6.06}], "agreement": {"margin": 0.05, "all methods": {"on_each_member's_sign": {"agree": 4, "disagree": 0}, "on_each_pair's_order": {"agree": 5, "disagree": 0, "too_close_to_tell": 1}}, "r²SCAN against r²SCAN+rVV10": {"on_each_member's_sign": {"agree": 4, "disagree": 0}, "on_each_pair's_order": {"agree": 5, "disagree": 0, "too_close_to_tell": 1}, "mean_difference": 0.487, "mean_absolute_difference_as_percent_of_the_mean_size": 9.2, "mean_absolute_difference_in_changes_between_members_as_percent_of_their_mean_size": 12.9}, "PBEsol against r²SCAN+rVV10": {"on_each_member's_sign": {"agree": 4, "disagree": 0}, "on_each_pair's_order": {"agree": 5, "disagree": 0, "too_close_to_tell": 1}, "mean_difference": 0.117, "mean_absolute_difference_as_percent_of_the_mean_size": 2.2, "mean_absolute_difference_in_changes_between_members_as_percent_of_their_mean_size": 13.8}, "LDA against r²SCAN+rVV10": {"on_each_member's_sign": {"agree": 4, "disagree": 0}, "on_each_pair's_order": {"agree": 5, "disagree": 0, "too_close_to_tell": 1}, "mean_difference": -0.34, "mean_absolute_difference_as_percent_of_the_mean_size": 6.4, "mean_absolute_difference_in_changes_between_members_as_percent_of_their_mean_size": 27.6}}}, {"quantity": "the tetragonal phase's static permittivity normal to the film, with its fourfold axis in the film's plane", "methods_and_checks": ["DFT, for one domain at 0 K, from structures that the learned potential PET-MAD proposed. Each functional has its own relaxations. Against measurements, the static permittivity of stress-free cells in r²SCAN+rVV10 had errors of −31 to +145% (8 values) in HfO2 and its alloys and −11 to +27% (6 values) in ZrO2 and its alloys."], "members": [{"member": "Sr", "note": "In every method the tetragonal cell has distorted with the cell's own period, and only 52 to 63% of the Hf and Zr that could have eight bonds keep them. That can halve its permittivity. The tetragonal phase's ions don't respond linearly to fields of ±1 MV/cm in r²SCAN+rVV10, so its linear values may hold only for much smaller ones.", "r²SCAN+rVV10": 51.0, "PBEsol": 48.5, "LDA": 42.6}, {"member": "Ca", "r²SCAN+rVV10": 82.0, "LDA": 65.2}, {"member": "Ba", "note": "In every method the tetragonal cell has distorted with the cell's own period, and only 18 to 52% of the Hf and Zr that could have eight bonds keep them. That can halve its permittivity. The tetragonal phase's ions don't respond linearly to fields of ±1 MV/cm in r²SCAN+rVV10, so its linear values may hold only for much smaller ones.", "r²SCAN+rVV10": 46.0, "r²SCAN": 41.8, "PBEsol": 39.0, "LDA": 48.0}], "agreement": {"margin": 0.7, "all methods": {"on_each_member's_sign": {"agree": 3, "disagree": 0}, "on_each_pair's_order": {"agree": 2, "disagree": 1}}, "LDA against r²SCAN+rVV10": {"on_each_member's_sign": {"agree": 3, "disagree": 0}, "on_each_pair's_order": {"agree": 2, "disagree": 1}, "mean_difference": -7.73, "mean_absolute_difference_as_percent_of_the_mean_size": 15.2, "mean_absolute_difference_in_changes_between_members_as_percent_of_their_mean_size": 52.2}, "PBEsol against r²SCAN+rVV10": {"on_each_member's_sign": {"agree": 2, "disagree": 0}, "on_each_pair's_order": {"agree": 1, "disagree": 0}, "mean_difference": -4.75, "mean_absolute_difference_as_percent_of_the_mean_size": 9.8, "mean_absolute_difference_in_changes_between_members_as_percent_of_their_mean_size": 90.0}}}, {"quantity": "the monoclinic phase's static permittivity normal to the film, with its long axis (when stress-free) along the film's normal and its twofold axis in the film's plane", "methods_and_checks": ["DFT, for one domain at 0 K, from structures that the learned potential PET-MAD proposed. Each functional has its own relaxations. Against measurements, the static permittivity of stress-free cells in r²SCAN+rVV10 had errors of −31 to +145% (8 values) in HfO2 and its alloys and −11 to +27% (6 values) in ZrO2 and its alloys."], "members": [{"member": "Sr", "r²SCAN+rVV10": 17.1, "r²SCAN": 17.7, "PBEsol": 17.8, "LDA": 16.6}, {"member": "Mg", "r²SCAN+rVV10": 16.6, "r²SCAN": 17.1, "PBEsol": 17.3, "LDA": 16.2}, {"member": "Ca", "r²SCAN+rVV10": 16.8, "r²SCAN": 17.4, "PBEsol": 17.5, "LDA": 16.3}, {"member": "Ba", "r²SCAN+rVV10": 17.5, "r²SCAN": 18.1, "PBEsol": 18.2, "LDA": 16.9}], "agreement": {"margin": 0.2, "all methods": {"on_each_member's_sign": {"agree": 4, "disagree": 0}, "on_each_pair's_order": {"agree": 5, "disagree": 0, "too_close_to_tell": 1}}, "r²SCAN against r²SCAN+rVV10": {"on_each_member's_sign": {"agree": 4, "disagree": 0}, "on_each_pair's_order": {"agree": 5, "disagree": 0, "too_close_to_tell": 1}, "mean_difference": 0.575, "mean_absolute_difference_as_percent_of_the_mean_size": 3.4, "mean_absolute_difference_in_changes_between_members_as_percent_of_their_mean_size": 10.0}, "PBEsol against r²SCAN+rVV10": {"on_each_member's_sign": {"agree": 4, "disagree": 0}, "on_each_pair's_order": {"agree": 5, "disagree": 0, "too_close_to_tell": 1}, "mean_difference": 0.7, "mean_absolute_difference_as_percent_of_the_mean_size": 4.1, "mean_absolute_difference_in_changes_between_members_as_percent_of_their_mean_size": 0.0}, "LDA against r²SCAN+rVV10": {"on_each_member's_sign": {"agree": 4, "disagree": 0}, "on_each_pair's_order": {"agree": 5, "disagree": 0, "too_close_to_tell": 1}, "mean_difference": -0.5, "mean_absolute_difference_as_percent_of_the_mean_size": 2.9, "mean_absolute_difference_in_changes_between_members_as_percent_of_their_mean_size": 20.0}}}]}